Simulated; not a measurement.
{"formula": "SrGa2B2O7", "space_group": "Cmcm", "property": "lattice thermal conductivity", "of": {"temperature_K": 300}, "method": {"name": "the phonons' Boltzmann equation with three-phonon, four-phonon and isotope scattering, and wave-like tunnelling between branches, on forces from r²SCAN", "program": "The DFT code, and phono3py 4.13, with our own scripts for the force constants, the four-phonon rates and the isotopes' scattering", "known_error": "In our test of r²SCAN near 300 K on 44 crystals that are bonded in three dimensions, it lay typically 13% above single crystals' measured values and 50% above polycrystals', and one in ten was off by a factor of 2. Our first tests had four-phonon rates from the quartic constants alone. With this record's method, on r²SCAN's or r²SCAN+rVV10's forces from the DFT code, 68 crystals' conductivities near 300 K lay a median of 12% above their measured values, and missed them by a factor of 1.3 on average. Most of those have no molecular ion."}, "notes": ["The conductivity is a mean over directions, for the perfect lattice as it is at 0 K, whether or not that survives to this temperature.", "The force constants were fitted to the forces in 58 randomly displaced supercells, with Born charges found by perturbation theory with r²SCAN.", "The strongest bonds set the cubic forces' share, which says little of a loosely held atom.", "The carriers' medians are weighted by the heat that each mode carries, and that of the free path needn't be the product of the other two. These medians follow whichever modes still carry the heat, so more scattering can raise them.", "Branches are counted from the lowest at each wavevector.", "The phonons' mesh has 270 wavevectors, and a listed mode's share of the heat is that of all its equivalent wavevectors together. The modes nearest Γ also stand for the longer waves that the mesh misses, so their shares, and those of the lowest frequencies, depend on the mesh. The four-phonon rates are sampled at random, so the lifetime and share of a mode that is scattered mostly that way can be far off.", "Tunnelling between branches is in the conductivity, and is left out of the shares of the heat and of the medians.", "The grains' walls are taken to scatter every phonon. The values by axis within one grain have the bulk crystal's tunnelling.", "An element's sites are numbered in the order in which the structure lists them.", "Wavevectors q are in the reciprocal axes of the conventional cell.", "The remaining notes are on the crystal's structure and ground state.", "The gap in r²SCAN is typically 20 to 30% too narrow, by our tests."], "caution": "Some of these results are doubtful; see the notes after them.", "values": {"conductivity_W_per_m_K": 2.6, "conductivity_by_axis_W_per_m_K": {"a": 2.5, "b": 2.5, "c": 2.8}, "isotopically_pure_conductivity_W_per_m_K": 2.7, "conductivity_in_100_nm_grains_W_per_m_K": 2.2, "conductivity_by_axis_within_one_100_nm_grain_W_per_m_K": {"a": 2.1, "b": 2.1, "c": 2.5}, "frequency_below_which_heat_is_carried_in_100_nm_grains_cm-1": {"50%": 84, "90%": 332}, "percent_of_heat_by_the_lowest_three_branches_in_100_nm_grains": 44, "lattice_thermal_diffusivity_mm2_per_s": 1.1, "isochoric_heat_capacity_MJ_per_m3_K": 2.33, "heat_carriers": {"median_free_path_nm": 7.6, "median_speed_km_per_s": 2.4, "median_lifetime_ps": 3.3, "percent_of_heat_capacity_that_carries_half_the_heat": 1.8}, "frequency_below_which_heat_is_carried_cm-1": {"50%": 70, "90%": 282}, "percent_of_heat_by_frequency_cm-1": {"0 to 100": 62, "100 to 200": 23, "200 to 300": 6, "300 to 400": 2, "400 to 500": 1, "500 to 600": 1, "over 600": 5}, "percent_of_heat_by_branch": {"1": 20, "2": 23, "3": 6, "4": 7, "5": 3, "6": 2, "7 to 72": 39}, "modes_that_carry_the_most_heat": [{"branch": 4, "at": "q = (1/3, 0, 0)", "equivalent_wavevectors": 2, "frequency_cm-1": 62, "speed_km_per_s": 6.3, "lifetime_ps": 11, "percent_of_heat": 5.0}, {"branch": 2, "at": "q = (0, 1/5, 0)", "equivalent_wavevectors": 2, "frequency_cm-1": 33, "speed_km_per_s": 4.0, "lifetime_ps": 28, "percent_of_heat": 4.0}, {"branch": 2, "at": "q = (0, 1/5, 1/9)", "equivalent_wavevectors": 4, "frequency_cm-1": 36, "speed_km_per_s": 3.8, "lifetime_ps": 13, "percent_of_heat": 2.6}, {"branch": 1, "at": "q = (1/3, 0, 1/9)", "equivalent_wavevectors": 4, "frequency_cm-1": 39, "speed_km_per_s": 3.8, "lifetime_ps": 10, "percent_of_heat": 2.5}, {"branch": 2, "at": "q = (1/3, 0, 0)", "equivalent_wavevectors": 2, "frequency_cm-1": 37, "speed_km_per_s": 3.5, "lifetime_ps": 18, "percent_of_heat": 2.4}, {"branch": 2, "at": "q = (1/3, 0, 1/9)", "equivalent_wavevectors": 4, "frequency_cm-1": 40, "speed_km_per_s": 3.3, "lifetime_ps": 12, "percent_of_heat": 2.1}, {"branch": 1, "at": "q = (1/3, 1/5, 1/9)", "equivalent_wavevectors": 8, "frequency_cm-1": 40, "speed_km_per_s": 2.8, "lifetime_ps": 9.8, "percent_of_heat": 2.1}, {"branch": 2, "at": "q = (1/3, 1/5, 1/9)", "equivalent_wavevectors": 8, "frequency_cm-1": 43, "speed_km_per_s": 3.3, "lifetime_ps": 6.7, "percent_of_heat": 2.1}], "heat_capacity_weighted_anharmonic_linewidth_percent_of_frequency": 2.5, "cubic_forces_at_classical_thermal_displacements_percent_of_harmonic": 14, "four_phonon_percent_of_heat_carrying_phonons_scattering": 27, "tunnelling_percent_of_conductivity": 14}, "structure": {"cell": {"a": 11.71, "b": 8.372, "c": 5.702}, "sites": [["Sr", "4c", 0, 0.1835, 0.25], ["Ga", "8g", 0.2091, 0.9157, 0.25], ["B", "8g", 0.1093, 0.5961, 0.25], ["O", "4c", 0, 0.6624, 0.25], ["O", "8e", 0.1298, 0, 0], ["O", "8g", 0.1303, 0.4353, 0.25], ["O", "8g", 0.1996, 0.6965, 0.25]], "relaxed_in": "r²SCAN", "starting_structure": "a measured one from the Crystallography Open Database"}, "ground_state": {"method": "r²SCAN", "program": "dft", "energy_above_hull_meV_per_atom": 5, "magnetic_order": "none"}, "notes_on_the_results": {"notes": ["The isotopes' scattering is by Tamura's formula, with each atom's density of modes from our own sum over 13,888 wavevectors, in place of phono3py's widths.", "The four-phonon rates are our own sum of the golden rule. Beside the quartic constants, their amplitude has the cubic ones in second order, which cancel much of the quartic term where stiff bonds swing.", "Resonances, which the three-phonon rates already count, are subtracted from the four-phonon ones, and a rate that then falls below zero is set to zero.", "The conductivity along a may not be converged, since the mesh of phonons has no more wavevectors along a than the coarser one that checks it.", "The conductivity would be 58% higher without four-phonon scattering, and unchanged in the relaxation-time approximation. The rise without four-phonon scattering is more than those collisions' share suggests, partly since it rests on modes with little other scattering, which are sampled coarsely.", "Our own correction for the longest sound waves, which phono3py's mesh samples poorly, gives 12% of the conductivity.", "Tunnelling isn't calculated again for the mean values without four-phonon scattering, with one isotope of each element and in grains, but is held at 0.36 W/(m K).", "By the fitted force constants, the lowest optical mode at Γ is 66 cm⁻¹, moving the atoms mostly along c, with 48% of its kinetic energy on O (38% on O1), 41% on Sr and 11% on B; and the lowest mode of the waves that double the cell, at q = (1/2, 1/2, 0), is 41 cm⁻¹, moving the atoms mostly along c, with 48% of its kinetic energy on Sr, 35% on Ga and 16% on O.", "A separate calculation of its harmonic spectrum, by frozen waves, found no imaginary mode at its own wavevectors."]}, "run_times": {"this_property": ["Drawing of randomly displaced supercells: 3 s on 4 vCPUs (Intel Xeon).", "r²SCAN single point, 56 runs: from 10 s (120 atoms, 2 k-points) to 35 s (120 atoms, 9 k-points) on 16 vCPUs (AMD EPYC), summing to 15 min.", "r²SCAN single point, 6 runs: from 15 s (72 atoms, 3 k-points) to 23 s (72 atoms, 4 k-points) on 4 vCPUs (AMD EPYC), summing to 2.0 min.", "r²SCAN DFPT permittivity and Born charges with their ground state (24 atoms, 36 k-points, further k-points of its own for the field's response): 14 s on 16 vCPUs (AMD EPYC).", "phono3py and our own script, phonon Boltzmann transport with three-phonon scattering and randomly sampled four-phonon processes, after a fit of force constants to given forces (24 atoms, 270 three-phonon q-points): 12 min on 16 vCPUs (AMD EPYC).", "Together these used 7.4 vCPU-hours."]}}